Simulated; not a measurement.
{"formula": "CsSbSe2", "space_group": "P2_1/c", "property": "relaxed structure and ground state", "method": {"name": "RPBE", "program": "dft", "in_general": "The crystal is relaxed with density functional theory in a plane-wave PAW code, using RPBE, a GGA functional, with spin. DFT starts from a learned potential's guess (PET-MAD or PET-OMat) where that lies near the starting structure, and from the starting structure too where the guess goes far. A few collinear magnetic orders are tried wherever a moment survives, and the relaxation keeps the starting symmetry unless such an order lowers it. All this is at 0 K, for perfectly ordered crystals, without zero-point energy, spin–orbit coupling, a Hubbard U or long-range dispersion forces."}, "structure": {"cell": {"a": 8.702, "b": 10.79, "c": 7.649, "beta": 102.62}, "sites": [["Cs", "4e", 0.1581, 0.5612, 0.2883], ["Sb", "4e", 0.392, 0.1575, 0.3552], ["Se", "4e", 0.1975, 0.2466, 0.5479], ["Se", "4e", 0.2987, 0.5657, 0.8122]], "relaxed_in": "RPBE", "starting_structure": "a measured one from the Crystallography Open Database", "before_relaxation": {"space_group": "P2_1/c", "cell": {"a": 15.47, "b": 10.161, "c": 7.422, "beta": 102.07}, "sites": [["Cs", "4e", 0.1638, 0.061, 0.2057], ["Cs", "4e", 0.3268, 0.5705, 0.2808], ["Sb", "4e", 0.0443, 0.6689, 0.1373], ["Sb", "4e", 0.4498, 0.1643, 0.3532], ["Se", "4e", 0.0854, 0.0627, 0.7108], ["Se", "4e", 0.1523, 0.7426, 0.9416], ["Se", "4e", 0.3315, 0.2482, 0.0303], ["Se", "4e", 0.4061, 0.5771, 0.8084]]}}, "values": {"volume_Å3_per_atom": 43.81, "density_g_per_cm3": 3.91, "formation_energy_eV_per_atom": -0.701, "band_gap_eV": 1.25, "least_direct_gap_eV": 1.33, "magnetic_order": "none"}, "measured": ["Measured at an unlisted temperature: a = 15.470 Å, b = 10.161 Å, c = 7.422 Å and β = 102.07° (Doklady Akademii Nauk SSSR 252, 872, 1980; COD 1540205). The relaxed volume is 22.9% larger. The relaxed crystal is more symmetric than the measured one: its cell's shape differs by strains of up to 4.9%, and its atoms are displaced by up to 0.32 Å. The measured crystal has twice as many atoms in its primitive cell."], "notes_on_the_results": {"notes": ["Relaxed CsSbSe₂: space group P2_1/c, 16 atoms in the primitive cell, 43.81 Å³ per atom, 3.91 g/cm³", "The crystal began in space group P2_1/c with 32 atoms in the primitive cell, and ended within 0.03 Å of this higher symmetry.", "Neighbours: Cs has 8 Se at 3.85 to 4.20 Å. Sb has 4 Se (3 at 2.54 to 2.78 and 1 at 3.42 Å) [SbSe₃ trigonal pyramid]. Se1 has 2 Sb at 2.66 and 2.78 Å (105° apart) and 4 Cs at 3.85 to 4.14 Å. Se2 has 2 Sb at 2.54 and 3.42 Å (90° apart) and 4 Cs at 3.93 to 4.20 Å.", "The strongest bonds, judged by their lengths, form layers, and the shortest contact between those is Sb–Se at 3.42 Å.", "DFT ends in this structure both from the starting structure and from a learned potential's guess.", "Formation energy: −0.701 eV per atom, from bcc Cs (space group Im-3m), rhombohedral Sb (space group R-3m) and trigonal Se (space group P3_121).", "Magnetism: no moments survive from a start with parallel spins.", "Band gap (RPBE): 1.25 eV, indirect, from a point near k = (0.3, 0.33, 0.2) to the zone-boundary point k = (0.5, 0, 0). At their nearest, the two edges' k-points lie 0.28 Å⁻¹ apart. The least direct gap is 1.33 eV, at the zone-boundary point k = (0.5, 0, 0). Here k is in the reciprocal axes of the conventional cell."]}, "run_times": {"this_calculation": ["The learned potential PET-MAD, first guess at the structure, which DFT may not use (32 atoms): 12 s on 4 vCPUs (AMD EPYC).", "RPBE single point, 2 runs (32 atoms, 12 k-points, spin-polarised): 13 to 18 s each on 16 vCPUs.", "RPBE single point (16 atoms, 16 k-points, spin-polarised): 15 s on 4 vCPUs (AMD EPYC).", "RPBE relaxation, 6 runs: from 13 s (16 atoms, 60 k-points, 2 steps) to 54 s (32 atoms, 12 k-points, 12 steps) on 16 vCPUs, summing to 2.7 min.", "RPBE relaxation (16 atoms, 16 k-points, 10 steps): 33 s on 4 vCPUs (AMD EPYC).", "RPBE single point with band energies, 2 runs (16 atoms, 16 k-points): 9 s (bands at 32 k-points) and 16 s (bands at 69 k-points) on 16 vCPUs (AMD EPYC).", "RPBE single point with band energies (16 atoms, 16 k-points, bands at 15 k-points): 13 s on 4 vCPUs (AMD EPYC).", "Together these used 62 vCPU-minutes."]}}